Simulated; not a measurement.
{"formula": "KLiVF6", "space_group": "C2", "property": "relaxed structure and formation energy", "method": {"name": "r²SCAN+U (U = 1 eV on V)", "program": "dft", "known_error": "On oxides and halides with a U in our tests, it missed measured formation enthalpies by 0.03 eV per atom and volumes by 1% on average. Its competing phases and elements may have used any of our builds. Put on one zero, their energies agreed within 0.13 meV per atom in nine of ten, but about one magnetic run in fifty ended in another state."}, "notes": ["A learned potential took the relaxation's first steps, and DFT finished it. No distortion of lower symmetry was looked for, except any that an order of spins or orbitals brings, so the crystal may be unstable against one.", "The hull is built from a list of measured and predicted phases of these elements, in the same method. Most of those were relaxed by a learned potential and then loosely by DFT, which in a few left the potential's cell as it was.", "The energies of the metals with a U, and of O₂, F₂ and Cl₂, each have a shift that is fitted to measured formation enthalpies.", "In our tests on fluorides of Cr and Co, the method favoured the metal's higher valence by about 0.2 eV per metal atom, which bears on the energy above the hull.", "A label such as F1 counts that element's sites, in the structure's order.", "The crystal's structure is within 0.1 Å of space group P312.", "The formation energy is relative to bcc K, bcc Li, V's fitted energy and F₂'s fitted energy.", "Our list of phases has no other structure of this formula, so none was compared.", "In our tests on five chlorides and bromides, the gap in r²SCAN with a U was up to 1.5 eV too narrow. We have tested no fluoride, whose gap may be several eV too narrow.", "r²SCAN+U can choose the wrong magnetic order, or give one to a crystal that really has none.", "A U can give moments to a compound with one d electron that really has none, as it does the metal SrVO₃, and VO₂, whose ions really pair.", "With a U, an order of the d orbitals can distort a crystal far more than it really does."], "caution": "Some of these results are doubtful; see the notes after them.", "structure": {"cell": {"a": 5.167, "b": 8.944, "c": 5.675, "beta": 90.11}, "sites": [["K", "2a", 0, 0, 0], ["Li", "2b", 0, 0.6719, 0.5], ["V", "2b", 0, 0.3354, 0.5], ["F", "4c", 0.1238, 0.4905, 0.6817], ["F", "4c", 0.1668, 0.1954, 0.6838], ["F", "4c", 0.205, 0.8169, 0.6872]], "relaxed_in": "r²SCAN+U (U = 1 eV on V)", "before_relaxation": {"source": "a calculated one from the Alexandria database", "space_group": "P312", "cell": {"a": 5.306, "c": 5.684}, "sites": [["K", "1a", 0, 0, 0], ["Li", "1d", "1/3", "2/3", 0.5], ["V", "1f", "2/3", "1/3", 0.5], ["F", "6l", 0.39, 0.0248, 0.6867]]}}, "values": {"formation_energy_eV_per_atom": -3.147, "energy_above_hull_meV_per_atom": 11, "band_gap_eV": 1.49, "gap_is_direct": true, "least_direct_gap_eV": 1.49, "density_g_per_cm3": 2.67, "volume_Å3_per_atom": 14.57, "magnetic_order": "ferromagnetic", "kind_of_order_is_decided_in_this_method": false, "net_moment_μB_per_formula_unit": 1.0, "dimensions_of_bonding": 3, "is_polar": false, "nearest_neighbours_Å": {"V–F": 1.84, "Li–F": 1.98, "K–F": 2.64}, "neighbours": {"K": "6 F (2 at 2.64 and 4 at 2.65 Å) [KF₆ octahedron, angles 78 to 104°]", "Li": "6 F (2 at 1.98 and 4 at 2.03 Å) [LiF₆ octahedron, angles 74 to 98°]", "V": "6 F (4 at 1.84 and 2 at 1.87 Å) [VF₆ octahedron, angles 82 to 96°]", "F1": "1 V at 1.84 Å, 1 Li at 2.03 Å and 1 K at 2.65 Å", "F2": "1 V at 1.84 Å, 1 Li at 2.03 Å and 1 K at 2.65 Å", "F3": "1 V at 1.87 Å, 1 Li at 1.98 Å and 1 K at 2.64 Å"}, "shortest_distances_of_other_pairs_Å": {"Li–V": 2.97}, "lowest_mixture_of_other_formulas": [{"formula": "K2VF6", "space_group": "C2/m", "share_of_atoms": 0.5, "formation_energy_eV_per_atom": -3.171, "structure_is_from": "OQMD"}, {"formula": "Li2VF6", "space_group": "P4_2/mnm", "share_of_atoms": 0.5, "formation_energy_eV_per_atom": -3.145, "structure_is_from": "the Materials Project"}], "energy_above_that_mixture_meV_per_atom": 11}, "notes_on_the_results": {"notes": ["The lowest orders that were compared lie within 1 meV per magnetic atom of each other, so in this method the crystal would order only below about 10 K, if at all, unless other pairs of spins couple more strongly.", "The crystal's relaxation began in space group P312 with 9 atoms in the primitive cell, and didn't keep that symmetry.", "Through its 6 F, Li shares edges with 3 V. Through its 6 F, V shares edges with 3 Li. That count leaves out K.", "The magnetic order is undecided, since the lowest states are too close to rank with confidence.", "Occupations of the d shells' natural orbitals, out of 1 for each spin, with U = 1 eV on V: V, majority 0.99, 0.30, 0.28, 0.19, 0.18 and minority 0.27, 0.26, 0.16 × 2, 0.12.", "The electrons with a U may settle in several states, and this is the lowest that a search found in this cell. The orbitals with a U have less symmetry than the starting structure, and the atoms were free to follow.", "The band gap is direct, at the zone-boundary point k = (0.5, 0.5, −0.5). Both edges of the gap belong to the majority spin. Here k is in the reciprocal axes of the conventional cell."]}, "run_times": {"relaxation_and_ground_state": ["The learned potential PET-OMat, first guess at the structure, which DFT may not use (9 atoms): 10 s on 4 vCPUs (AMD EPYC).", "r²SCAN+U single point, 15 runs: from 7 s (9 atoms, 45 k-points, spin-polarised, light settings) to 27 s (18 atoms, 36 k-points, spin-polarised, light settings) on 4 vCPUs (Intel Xeon), summing to 4.0 min.", "r²SCAN+U single point, 2 runs (18 atoms, spin-polarised, light settings): 13 s (54 k-points) and 15 s (48 k-points) on 16 vCPUs (Intel Xeon).", "r²SCAN+U search for the lowest filling of the orbitals, 3 runs (9 atoms, 3×3×3 k-mesh, spin-polarised, light settings): 8 to 65 s each on 4 vCPUs (Intel Xeon), summing to 2.0 min.", "r²SCAN+U relaxation (9 atoms, 81 k-points, spin-polarised, 6 steps): 79 s on 4 vCPUs (Intel Xeon).", "r²SCAN+U relaxation, 5 runs (spin-polarised): from 22 s (9 atoms, 72 k-points, 6 steps) to 56 s (18 atoms, 180 k-points, 2 steps) on 16 vCPUs (Intel Xeon), summing to 2.6 min.", "r²SCAN+U single point with band energies, 2 runs (9 atoms, 360 k-points, spin-polarised): 25 s (bands at 41 k-points) and 31 s (bands at 136 k-points) on 16 vCPUs (Intel Xeon).", "Together these used 94 vCPU-minutes."]}}